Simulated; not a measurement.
{"formula": "Rb3Ac2USe6", "space_group": "C2/m", "property": "effective masses", "method": {"name": "r²SCAN+rVV10 without spin–orbit coupling or phonons, as the bare bands' conductivity masses, averaged over each edge's carriers at 300 K", "program": "The DFT code and BoltzTraP2 26.3.1"}, "notes": ["A carrier's mass is the harmonic mean over directions.", "The distance to the next band is the least at one k-point, among the states within 0.1 eV of the edge.", "A density-of-states mass is that of one band with both spins which would hold as many carriers.", "The moments are held in their order, which a real crystal may have lost at 300 K. Another order, even of nearly the same energy, can halve or double a heavy mass.", "Values are capped at 50 mₑ. A heavier mass is only rough, and the interpolation's noise can make it far too light.", "In reality an actinide's 5f bands are much changed by spin–orbit coupling and by correlation, which are left out, so the figures for any edge that is made of them are only a rough guide.", "Coordinates of k are in the reciprocal axes of the conventional cell.", "The remaining notes are on the crystal's structure and ground state.", "A partly filled 5f shell has several states in r²SCAN, and a calculation can end in one that is up to 0.1 eV per atom above the lowest, with another gap and another ranking of the magnetic orders.", "The ground state's moments on uranium are the spins alone, without the orbital moments that spin–orbit coupling brings. The real moments on uranium, and their order, may be quite different, or they may vanish.", "r²SCAN puts the filled 5f levels of uranium too high and the empty ones too low, so the real gap may be much wider than r²SCAN's.", "The ground state's two gaps alone don't show whether spin–orbit coupling has inverted the bands.", "With spin–orbit coupling a gap in r²SCAN+rVV10 is usually too narrow, unless the bands are inverted, so it needn't be nearer the real one than the gap without.", "r²SCAN+rVV10 can choose the wrong magnetic order, or give one to a crystal that really has none."], "caution": "Some of these results are doubtful; see the notes after them.", "values": {"electron_mass_mₑ": 0.53, "electron_masses_by_direction_mₑ": {"along b": 0.47, "at 8° from a": 0.5, "at 8° from the normal to the ab plane": 0.65}, "electron_density_of_states_mass_mₑ": 0.74, "effective_density_of_conduction_states_at_300_K_per_cm3": 1.6e+19, "conduction_bottom_at": "zone-boundary point k = (0, 1, 0)", "distance_to_the_next_conduction_band_of_its_spin_eV": 0.26, "distance_to_the_conduction_bottom_of_the_other_spin_eV": 0.14, "hole_mass_mₑ": 34, "hole_masses_by_direction_mₑ": {"at 2° from a": 24, "along b": 24, "at 2° from the normal to the ab plane": "over 50"}, "hole_density_of_states_mass_mₑ": 15, "effective_density_of_valence_states_at_300_K_per_cm3": 1.4e+21, "valence_top_at": "near k = (0.64, 0, −0.52)", "distance_to_the_next_valence_band_of_its_spin_eV": 0.0, "distance_to_the_valence_top_of_the_other_spin_eV": 2.24}, "structure": {"cell": {"a": 7.803, "b": 13.515, "c": 8.328, "beta": 108.22}, "sites": [["Rb", "2a", 0, 0, 0], ["Rb", "4g", 0, 0.3318, 0], ["Ac", "4h", 0, 0.1665, 0.5], ["U", "2d", 0, 0.5, 0.5], ["Se", "4i", 0.2477, 0, 0.7083], ["Se", "8j", 0.2304, 0.339, 0.7081]], "relaxed_in": "r²SCAN+rVV10", "starting_structure": "a calculated one from the Alexandria database"}, "ground_state": {"method": "r²SCAN+rVV10", "program": "dft", "energy_above_hull_meV_per_atom": 7, "magnetic_order": "ferromagnetic", "kind_of_order_is_decided_in_this_method": false}, "notes_on_the_results": {"notes": ["Holes, whose edge lies at a point near k = (0.64, 0, −0.52): 23.7 mₑ at 2° from a, 24.4 along b and 180 at 2° from the normal to the ab plane, with a harmonic mean of 33.8. Their density-of-states mass, that of one band with both spins which would hold as many carriers as all their valleys do, is 14.8 mₑ. At the edge's own wavevector, the next band of its spin lies 0.03 eV lower. Among the states within 0.1 eV of the edge, that vertical distance falls to zero. The other spin's edge lies about 2.24 eV lower.", "The gap of these bands, 0.49 eV, is well under HSE06's, 1.44, so their edges may be other states than the real ones, or have other shapes.", "The remaining notes are on the crystal's structure and ground state.", "The magnetic order is undecided, since the lowest states are too close to rank with confidence.", "The gap depends on the order: in r²SCAN+rVV10 and on the same k-points, another state, with opposed spins and no net moment, has a gap that is 0.06 eV wider."], "on_the_method": {"known_error": "We have no test on magnets or on bands as narrow as its holes', whose masses depend strongly on the functional, and whose real carriers often hop as small polarons."}}, "run_times": {"this_property": ["r²SCAN+rVV10 single point with band energies, 7 runs (12 atoms, 160 k-points, spin-polarised): from 45 s (bands at 39 k-points) to 4.9 min (bands at 260 k-points) on 16 vCPUs, summing to 22 min.", "BoltzTraP2, band interpolation and Boltzmann transport (12 atoms, 9 bands, 543 irreducible k-points): 21 s on 4 vCPUs (AMD EPYC).", "Together these used 5.8 vCPU-hours."]}}